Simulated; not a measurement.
{"formula": "LiTbSe2", "space_group": "R-3m", "property": "point defect", "of": {"defect": "interstitial Tb"}, "method": {"name": "HSE06 supercell at one k-point, with the atoms held where r²SCAN left them after a search in PBEsol, and corrected for its size, with the 4f electrons of Tb held in the core, as many as Tb³⁺ has", "program": "VASP 6.6.1, with our DFT code for the band gap and the permittivities, and pydefect 0.10.1 for the correction", "known_error": "This sort of defect wasn't checked systematically, but donors' levels deeper than 0.1 eV were 0.3 eV from measured ones on average, and anion vacancies' 0.5 eV; any level at which the 4f shell of Tb gains or loses an electron is missing, and so is any charge that needs one."}, "notes": ["Charges from +3 to +1 were calculated, in a supercell of 48 atoms whose images lie 10.7 Å apart. There, at one mean-value k-point, away from Γ, VASP relaxed eight defect structures with PBEsol, and then, with r²SCAN, the best at each charge that the defect held. A relaxation stops, often at its first step in the second functional, once it is predicted to gain under 4 meV more in the first or 8 meV in the second, and that gain is counted. One that runs out of steps may have up to 50 meV left. The size correction (after Kumagai and Oba) uses a static permittivity of 17 to 21 by axis.", "A shallow level's depth isn't the hybrid's own, since the model takes its mass and permittivity from the study in r²SCAN.", "The remaining notes are on the crystal's structure and ground state.", "Tb is calculated as trivalent, with its 4f electrons held in the core, so their moment and levels are left out. Its PAW file is pslibrary's, regenerated with an added f projector that was set by agreement with VASP.", "The gap in r²SCAN is typically 20 to 30% too narrow, by our tests."], "caution": "Some of these results are doubtful; see the notes after them.", "values": {"host_band_gap_eV": 2.31, "stable_charges": [3, 2, 1, 0], "further_charges_may_be_stable": true, "transition_levels": [{"charges": "+3/+2", "above_valence_band_eV": 2.17, "below_conduction_band_eV": 0.14, "kind": "shallow donor"}, {"charges": "+2/+1", "above_valence_band_eV": 2.24, "below_conduction_band_eV": 0.06, "kind": "shallow donor"}, {"charges": "+1/0", "above_valence_band_eV": 2.29, "below_conduction_band_eV": 0.02, "kind": "shallow donor"}]}, "structure": {"cell": {"a": 4.074, "c": 19.484}, "sites": [["Li", "3a", 0, 0, 0], ["Tb", "3b", 0, 0, 0.5], ["Se", "6c", 0, 0, 0.2507]], "relaxed_in": "r²SCAN", "starting_structure": "a calculated one from the Materials Project"}, "ground_state": {"method": "r²SCAN", "program": "our DFT code", "energy_above_hull_meV_per_atom": 0, "magnetic_order_without_4f_moments": "none"}, "notes_on_the_results": {"notes": ["VASP then ran HSE06 on two of the defect's structures and on the perfect cell, with the atoms held. Those are the states that were stable in r²SCAN or might become so, and the hybrid hasn't tested any other charge. The valence-band top is the perfect cell's highest level, moved by r²SCAN's step from its k-point to the true top, and the gap of 2.3 eV is HSE06's by our DFT code. The 4f electrons of Tb are held in the core, so any band edge, level or trapping that they would bring is left out.", "As the Fermi level rises through the gap, the defect's charge goes from +3 to +2, then +1, then 0. (+3/+2) is shallow: no deeper state of its electron was found, and a hydrogen-like model with a calculated band mass of 0.43 free-electron masses binds it by roughly 0.14 eV. (+2/+1) is shallow: no deeper state of its electron was found, and a hydrogen-like model with a calculated band mass of 0.43 free-electron masses binds it by roughly 0.062 eV. (+1/0) is shallow: no supercell had that charge, and a hydrogen-like model with a calculated band mass of 0.43 free-electron masses binds it by roughly 0.016 eV. No negative state was found to be stable in the gap.", "Counting from the valence-band top, the study from r²SCAN's energies, in the same gap, has (+3/+2) shallow, about 0.14 eV from the conduction-band bottom by a hydrogen-like model; (+2/+1) shallow, about 0.062 eV from the conduction-band bottom by a hydrogen-like model; (+1/0) shallow, about 0.016 eV from the conduction-band bottom by a hydrogen-like model.", "At a charge of +3, it has 1 Li at 2.74 Å and 6 Se at 2.77 to 2.95 Å, and one Li atom has moved 2.5 Å away from it.", "In HSE06 some of the charge is in a band at a charge of +2, so that state is left out.", "No run was made at a charge of 0, so a deeper state there isn't ruled out. No run was made at a negative charge, since the search stops where PBEsol shows no level of the defect's own for more electrons, so such a state isn't ruled out.", "These further numbers aren't settled. A state at a charge of +2 isn't counted, since some of the charge is in a band. If it is counted, then by HSE06's own states, at +3 and +2, (+3/+2) lies 0.34 eV below the conduction-band bottom. The energy of so spread an electron depends on the cell. At its one k-point, the perfect crystal's lowest empty level lies 0.38 eV above the conduction-band bottom, and the electron gains up to 0.12 eV by exchange with itself.", "Only its likeliest places were calculated, so a lower one may have been missed. At a charge of +3 it has pushed one Li so far that it may have taken that atom's site, and left that atom as the interstitial. The two may then cost less apart. Only the nearest neighbours are listed, so longer bonds may be left out.", "The remaining notes are on the crystal's structure and ground state.", "Learned potentials relaxed some other structures of this formula and put them higher, and DFT didn't calculate them, so one may still be lower."]}, "run_times": {"this_property": ["Our DFT code, r²SCAN single point (4 atoms, 108 k-points): 7 s on 4 vCPUs (AMD EPYC).", "Our DFT code, HSE06 single point with band energies (4 atoms, 108 k-points, bands at 1 k-point): 25 s on 16 vCPUs (AMD EPYC).", "Our DFT code, r²SCAN single point with band energies (4 atoms, 196 k-points, bands at 4 k-points): 8 s on 4 vCPUs (AMD EPYC).", "Our DFT code, r²SCAN DFPT Γ-point phonons, permittivity and Born charges with their ground state (4 atoms, 108 k-points, 864-point k-mesh for the field's response in a reduced basis, 1,176-point k-mesh for the sum of the electric susceptibility): 3.1 min on 4 vCPUs (Intel Xeon 6975P-C).", "Our DFT code, r²SCAN DFPT Γ-point phonons with their ground state (4 atoms, 392 k-points): 1.7 min on 4 vCPUs (Intel Xeon 6975P-C).", "pydefect, finite-size charge corrections, 13 runs: 2 to 3 s each on 4 vCPUs, summing to 27 s.", "Its runs, timed or not, include those on the perfect crystal, and the semilocal search for the defect's structures."]}}